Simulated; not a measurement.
{"formula": "MgNb2V2O8", "space_group": "C2", "property": "relaxed structure and formation energy", "method": {"name": "r²SCAN+U (U = 1 eV on V)", "program": "dft", "known_error": "On oxides and halides with a U in our tests, it missed measured formation enthalpies by 0.03 eV per atom and volumes by 1% on average. Its competing phases and elements may have used any of our builds. Put on one zero, their energies agreed within 0.13 meV per atom in nine of ten, but about one magnetic run in fifty ended in another state."}, "notes": ["A learned potential took the relaxation's first steps, and DFT finished it. No distortion of lower symmetry was looked for, except any that an order of spins or orbitals brings, so the crystal may be unstable against one.", "The hull is built from a list of measured and predicted phases of these elements, in the same method. Most of those were relaxed by a learned potential and then loosely by DFT, which in a few left the potential's cell as it was.", "The energies of the metals with a U, and of O₂, F₂ and Cl₂, each have a shift that is fitted to measured formation enthalpies.", "A label such as Nb1 counts that element's sites, in the structure's order.", "The formation energy is relative to hcp Mg, bcc Nb, V's fitted energy and O₂'s fitted energy.", "The relaxed crystal is itself among the listed phases, one from the Materials Project.", "Its gap is called direct or indirect in the zone of the magnetic cell, which is twice as large as the crystal's primitive cell and folds its bands.", "In our tests on oxides, the gap in r²SCAN with a U missed measured ones by 0.5 eV on average, and was about as often too wide as too narrow.", "r²SCAN+U can choose the wrong magnetic order, or give one to a crystal that really has none."], "values": {"formation_energy_eV_per_atom": -2.742, "energy_above_hull_meV_per_atom": 72, "band_gap_eV": 1.37, "gap_is_direct": false, "least_direct_gap_eV": 1.42, "density_g_per_cm3": 4.38, "volume_Å3_per_atom": 12.83, "magnetic_order": "antiferromagnetic", "kind_of_order_is_decided_in_this_method": true, "net_moment_μB_per_formula_unit": 0.0, "dimensions_of_bonding": 3, "is_polar": true, "nearest_neighbours_Å": {"Nb–O": 1.86, "Mg–O": 1.98, "V–O": 2.05}, "neighbours": {"Mg": "4 O (2 at 1.98 and 2 at 2.01 Å) [MgO₄ tetrahedron, angles 99 to 117°]", "Nb1": "6 O (2 at 1.86, 2 at 1.97 and 2 at 2.36 Å) [NbO₆ octahedron, uneven bonds, angles 73 to 109°]", "Nb2": "6 O (2 at 1.87, 2 at 1.96 and 2 at 2.25 Å) [NbO₆ octahedron, uneven bonds, angles 75 to 108°]", "V1 and V2": "6 O at 2.05 to 2.15 Å [VO₆ octahedron, angles 79 to 105°]", "O1 and O3": "1 Nb at 1.86 to 1.87 Å, 1 Mg at 1.98 to 2.01 Å and 1 V at 2.14 to 2.15 Å", "O2 and O4": "2 Nb (1 at 1.96 to 1.97 and 1 at 2.25 to 2.36 Å) and 2 V at 2.05 to 2.13 Å"}, "shortest_distances_of_other_pairs_Å": {"Mg–V": 2.79, "V–V": 3.0, "Nb–V": 3.06, "Mg–Nb": 3.3, "Nb–Nb": 3.41}, "lowest_mixture_of_other_formulas": [{"formula": "NbV3O6", "space_group": "R3", "share_of_atoms": 0.513, "formation_energy_eV_per_atom": -2.595, "structure_is_from": "our own calculations"}, {"formula": "MgNb2O6", "space_group": "Pbcn", "share_of_atoms": 0.269, "formation_energy_eV_per_atom": -3.091, "structure_is_from": "the Materials Project"}, {"formula": "Mg4Nb2O9", "space_group": "P-3c1", "share_of_atoms": 0.128, "formation_energy_eV_per_atom": -3.09, "structure_is_from": "the Materials Project"}, {"formula": "MgNb2O4", "space_group": "Pnnm", "share_of_atoms": 0.09, "formation_energy_eV_per_atom": -2.836, "structure_is_from": "our own calculations"}], "energy_above_that_mixture_meV_per_atom": 72}, "structure": {"cell": {"a": 6.096, "b": 13.91, "c": 4.903, "beta": 126.67}, "sites": [["Mg", "2a", 0, 0, 0], ["Nb", "2a", 0, 0.6714, 0], ["Nb", "2b", 0, 0.8417, 0.5], ["V", "2a", 0, 0.2009, 0], ["V", "2b", 0, 0.3255, 0.5], ["O", "4c", 0.2005, 0.9256, 0.4281], ["O", "4c", 0.231, 0.7211, 0.4686], ["O", "4c", 0.2479, 0.5938, 0.9977], ["O", "4c", 0.2391, 0.8, 0.976]], "relaxed_in": "r²SCAN+U (U = 1 eV on V)", "before_relaxation": {"source": "a calculated one from the Materials Project", "space_group": "C2", "cell": {"a": 6.214, "b": 14, "c": 5.002, "beta": 127.13}, "sites": [["Mg", "2a", 0, 0, 0], ["Nb", "2a", 0, 0.6712, 0], ["Nb", "2b", 0, 0.8421, 0.5], ["V", "2a", 0, 0.1979, 0], ["V", "2b", 0, 0.3301, 0.5], ["O", "4c", 0.1966, 0.9275, 0.4257], ["O", "4c", 0.2336, 0.7224, 0.4681], ["O", "4c", 0.2433, 0.592, 0.994], ["O", "4c", 0.2435, 0.7999, 0.9762]]}}, "notes_on_the_results": {"notes": ["Through its 4 O, Mg shares an edge with 1 V, and corners with 4 Nb and 2 V. Through its 6 O, each Nb shares edges with 2 Nb and 4 V, and corners with 2 Mg and 2 V. Through its 6 O, V1 shares edges with 1 Mg, 4 Nb and 2 V, and corners with 2 Nb. Through its 6 O, V2 shares edges with 4 Nb and 2 V, and corners with 2 Mg and 2 Nb.", "Another structure of this formula, one from the Materials Project in space group C2/m, lies 15 meV per atom above the crystal.", "Occupations of the d shells' natural orbitals, out of 1 for each spin, with U = 1 eV on V: V1, majority 0.96, 0.95, 0.92, 0.18, 0.16 and minority 0.15, 0.14, 0.06, 0.05 × 2; V2, majority 0.97, 0.96, 0.91, 0.16 × 2 and minority 0.13 × 2, 0.06, 0.05, 0.04."]}, "run_times": {"relaxation_and_ground_state": ["The learned potential PET-OMat, first guess at the structure, which DFT may not use (13 atoms): 15 s on 4 vCPUs (AMD EPYC).", "r²SCAN+U single point, 6 runs (13 atoms): from 19 s (96 k-points, light settings) to 31 s (120 k-points, spin-polarised, light settings) on 4 vCPUs (AMD EPYC), summing to 2.5 min.", "r²SCAN+U single point, 11 runs (spin-polarised): from 17 s (26 atoms, 48 k-points, light settings) to 59 s (26 atoms, 120 k-points) on 16 vCPUs (AMD EPYC), summing to 4.5 min.", "r²SCAN+U relaxation, 3 runs (spin-polarised): from 13 s (13 atoms, 63 k-points, 7 steps) to 47 s (26 atoms, 36 k-points, 7 steps) on 16 vCPUs (AMD EPYC), summing to 81 s.", "r²SCAN+U single point with band energies, 3 runs (26 atoms, 120 k-points, spin-polarised): from 65 s (bands at 30 k-points) to 1.7 min (bands at 106 k-points) on 16 vCPUs (AMD EPYC), summing to 4.4 min.", "Together these used 2.9 vCPU-hours."]}}